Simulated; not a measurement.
{"formula": "MgZnS2", "space_group": "P-4m2", "property": "vacancy", "of": {"defect": "Zn vacancy", "charge": 0}, "method": {"name": "r²SCAN supercell, relaxed in a fixed cell", "program": "dft", "known_error": "In 25 pure metals the vacancy's energy was 0.3 eV from the measured one on average and up to 1.1 eV off, and five vacancies other than O's in compounds with a gap were 0.2 to 1.1 eV too low; no alloy or metallic compound was checked, and of magnetic compounds only two oxides, whose O vacancies were 0.3 and 0.9 eV too high."}, "notes": ["It is in a supercell of 64 atoms that repeats every 11.1 Å.", "In the compound the chemical potential of Zn is at most its element's, and wherever it is lower, the vacancy costs less by as much.", "Only the neutral defect was calculated, though in a crystal with a gap a charged one may cost less.", "The remaining notes are on the crystal's structure and ground state.", "The gap in r²SCAN is typically 20 to 30% too narrow, by our tests."], "caution": "Some of these results are doubtful; see the notes after them.", "values": {"formation_energy_with_its_atom_put_in_its_element_eV": 4.93, "element_as": "hcp Zn (space group P6_3/mmc)", "change_of_net_moment_muB": 0.0}, "structure": {"cell": {"a": 3.901, "c": 5.545}, "sites": [["Mg", "1a", 0, 0, 0], ["Zn", "1c", 0.5, 0.5, 0.5], ["S", "2g", 0, 0.5, 0.2626]], "relaxed_in": "r²SCAN", "starting_structure": "a calculated one from the Materials Project"}, "ground_state": {"method": "r²SCAN", "program": "dft", "energy_above_hull_meV_per_atom": 31, "magnetic_order": "none"}, "notes_on_the_results": {"notes": ["With no atom moved, it would take 5.41 eV in a run without spin, and perhaps far less with spin.", "Relaxing moves the nearest atoms: 4 S by between 0.53 Å inwards and 0.03 Å outwards. The distances that shorten by 0.4 Å or more, to under 3.6 Å, are 1 S–S from 3.90 to 2.12 Å and 2 Zn–Zn from 3.90 to 3.49 Å.", "The crystal's gap in r²SCAN is 3.23 eV, and the vacancy leaves 6.0 electrons in it, about 0.4 eV above the valence band, and 2.0 empty states in it, about 2.9 eV above the valence band.", "A learned potential (PET-OMat) gave DFT its first guess, and found no other low minimum by pushing the atoms around this vacancy. Two further starting structures for DFT had a new bond between two of the vacancy's anions. One of those gave the lowest form. Also relaxed: the same site from its first guess, 0.18 eV higher (its largest move is S's 0.07 Å); the same site from a starting structure with bonded anions, 0.40 eV higher (its largest move is S's 0.85 Å, its shortest new contact is S–S at 2.14 Å and its highest filled level lies about 0.5 eV above the valence band)."]}, "run_times": {"this_property": ["The learned potential PET-OMat, relaxations of a supercell with a vacancy (63 atoms, 1 defect position): 23 s on 16 vCPUs (Intel Xeon).", "r²SCAN relaxation in a fixed cell, 5 runs (4 k-points): from 15 s (63 atoms, 6 steps) to 31 s (63 atoms, spin-polarised, 4 steps) on 16 vCPUs (Intel Xeon), summing to 97 s.", "r²SCAN single point, 6 runs: from 4 s (4 atoms, 64 k-points) to 60 s (63 atoms, 4 k-points, spin-polarised) on 4 vCPUs (Intel Xeon), summing to 3.4 min.", "r²SCAN single point, 7 runs (63 atoms): from 14 s to 39 s (both of those: 4 k-points, spin-polarised) on 16 vCPUs (Intel Xeon), summing to 3.3 min.", "Together these used 98 vCPU-minutes.", "Its runs, timed or not, include those on the perfect crystal, but not any shared ones behind its element's energy."]}}